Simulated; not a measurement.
{"formula": "Sc3Ni8Al", "space_group": "R3m", "property": "relaxed structure and formation energy", "method": {"name": "r²SCAN", "program": "dft", "known_error": "On alloys and other crystals with few anions or none in our tests, it missed measured formation enthalpies by 0.05 eV per atom and volumes by 1.5% on average. Its competing phases and elements may have used any of our builds. Put on one zero, their energies agreed within 0.13 meV per atom in nine of ten, but about one magnetic run in fifty ended in another state."}, "notes": ["A learned potential took the relaxation's first steps, and DFT finished it. No distortion of lower symmetry was looked for, except any that an order of spins or orbitals brings, so the crystal may be unstable against one.", "The hull is built from a list of measured and predicted phases of these elements, in the same method. Most of those were relaxed by a learned potential and then loosely by DFT, which in a few left the potential's cell as it was.", "In our tests the cohesive energies of 22 transition metals missed by 0.4 eV per atom on average, and a compound carries its elements' errors in proportion.", "The states at the Fermi level are averaged over about 0.1 eV.", "A label such as Sc1 counts that element's sites, in the structure's order.", "The formation energy is relative to hcp Sc (ferromagnetic in r²SCAN, unlike the real metal; the moments lower that metal by about 40 meV per Sc atom), ferromagnetic fcc Ni and fcc Al."], "structure": {"cell": {"a": 4.793, "c": 23.508}, "sites": [["Sc", "3a", 0, 0, 0], ["Sc", "3a", 0, 0, 0.1273], ["Sc", "3a", 0, 0, 0.5086], ["Ni", "3a", 0, 0, 0.3154], ["Ni", "3a", 0, 0, 0.8155], ["Ni", "9b", 0.1676, 0.8324, 0.3982], ["Ni", "9b", 0.1671, 0.8329, 0.9001], ["Al", "3a", 0, 0, 0.6315]], "relaxed_in": "r²SCAN", "before_relaxation": {"source": "a calculated one from the Alexandria database", "space_group": "R3m", "cell": {"a": 4.836, "c": 23.771}, "sites": [["Sc", "3a", 0, 0, 0], ["Sc", "3a", 0, 0, 0.1275], ["Sc", "3a", 0, 0, 0.5086], ["Ni", "3a", 0, 0, 0.3156], ["Ni", "3a", 0, 0, 0.8156], ["Ni", "9b", 0.1675, 0.8325, 0.3985], ["Ni", "9b", 0.1671, 0.8329, 0.8999], ["Al", "3a", 0, 0, 0.6316]]}}, "values": {"formation_energy_eV_per_atom": -0.476, "energy_above_hull_meV_per_atom": 18, "cohesive_energy_eV_per_atom": 4.88, "band_gap_eV": 0.0, "states_at_fermi_level_per_eV_per_atom": 0.81, "unenhanced_sommerfeld_coefficient_mJ_per_K2_per_mol_of_atoms": 1.92, "density_g_per_cm3": 6.73, "volume_Å3_per_atom": 12.99, "magnetic_order": "none", "dimensions_of_bonding": 3, "is_polar": true, "nearest_neighbours_Å": {"Ni–Ni": 2.37, "Ni–Al": 2.72, "Sc–Ni": 2.73}, "neighbours": {"Sc1": "12 Ni (3 at 2.73, 3 at 2.80 and 6 at 2.84 Å), 3 Al at 2.89 Å and 1 Sc at 2.99 Å", "Sc2": "12 Ni (9 at 2.81 and 3 at 2.85 Å) and 4 Sc at 2.99 Å", "Sc3": "12 Ni (6 at 2.76, 3 at 2.84 and 3 at 2.94 Å), 1 Al at 2.89 Å and 3 Sc at 2.99 Å", "Ni1": "6 Ni (3 at 2.37 and 3 at 2.39 Å), 3 Al at 2.80 Å and 3 Sc at 2.80 Å [icosahedron]", "Ni2": "6 Ni (3 at 2.40 and 3 at 2.42 Å) and 6 Sc (3 at 2.81 and 3 at 2.84 Å) [icosahedron]", "Ni3": "6 Ni at 2.38 to 2.41 Å, 1 Al at 2.72 Å and 5 Sc (2 at 2.81, 2 at 2.84 and 1 at 2.94 Å) [icosahedron]", "Ni4": "6 Ni at 2.37 to 2.42 Å, 4 Sc (1 at 2.73, 2 at 2.76 and 1 at 2.85 Å) and 2 Al at 2.84 Å [icosahedron]", "Al": "12 Ni (3 at 2.72, 3 at 2.80 and 6 at 2.84 Å) and 4 Sc at 2.89 Å"}, "lowest_mixture_of_other_formulas": [{"formula": "ScNi2", "space_group": "Fd-3m", "share_of_atoms": 0.75, "formation_energy_eV_per_atom": -0.488, "structure_is_from": "the Materials Project"}, {"formula": "Ni2Al", "space_group": "Pmma", "share_of_atoms": 0.25, "formation_energy_eV_per_atom": -0.515, "structure_is_by_analogy": true}], "energy_above_that_mixture_meV_per_atom": 18}, "notes_on_the_results": {"notes": ["Another structure of this formula, one built by analogy with a form of Lu₃Ni₈Al, in space group P6_3/mmc, lies 13 meV per atom above the crystal.", "No lower state came from starting with parallel or opposed spins."]}, "run_times": {"relaxation_and_ground_state": ["The learned potential PET-OMat, first guess at the structure, which DFT may not use (12 atoms): 6 s on 4 vCPUs (AMD EPYC).", "r²SCAN single point, 13 runs (12 atoms): from 14 s (64 k-points, spin-polarised) to 35 s (242 k-points, spin-polarised, light settings) on 4 vCPUs (AMD EPYC), summing to 5.2 min.", "r²SCAN single point, 2 runs (12 atoms, 242 k-points, spin-polarised, light settings): 20 to 26 s each on 16 vCPUs (AMD EPYC).", "r²SCAN relaxation (12 atoms, 256 k-points, 5 steps): 12 s on 16 vCPUs (AMD EPYC).", "r²SCAN single point with band energies (12 atoms, 256 k-points, bands at 154 k-points): 18 s on 16 vCPUs (AMD EPYC).", "Together these used 42 vCPU-minutes."]}}